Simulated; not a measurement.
{"formula": "BaPd", "space_group": "Cmcm", "property": "relaxed structure and formation energy", "method": {"name": "r²SCAN", "program": "dft", "known_error": "On alloys and other crystals with few anions or none in our tests, it missed measured formation enthalpies by 0.05 eV per atom and volumes by 1.5% on average."}, "notes": ["A learned potential took the relaxation's first steps, and DFT finished it. No distortion of lower symmetry was looked for, except any that an order of spins or orbitals brings, so the crystal may be unstable against one.", "The hull is built from a list of measured and predicted phases of these elements, in the same method. Most of those were relaxed by a learned potential and then loosely by DFT, which in a few left the potential's cell as it was.", "In our tests the cohesive energies of 22 transition metals missed by 0.4 eV per atom on average, and a compound carries its elements' errors in proportion.", "The states at the Fermi level are averaged over about 0.1 eV.", "The formation energy is relative to bcc Ba and fcc Pd (ferromagnetic in r²SCAN, unlike the real metal; the moments lower it by about 10 meV per atom).", "A real form can lie above another if it is made at high pressure or temperature. DFT can also misrank two forms, as r²SCAN puts rutile above anatase, and hcp Co above bcc."], "caution": "Some of these results are doubtful; see the notes after them.", "structure": {"cell": {"a": 4.426, "b": 11.828, "c": 4.68}, "sites": [["Ba", "4c", 0, 0.1376, 0.25], ["Pd", "4c", 0, 0.431, 0.25]], "relaxed_in": "r²SCAN", "before_relaxation": {"source": "a calculated one from the Materials Project", "space_group": "Cmcm", "cell": {"a": 4.486, "b": 11.892, "c": 4.68}, "sites": [["Ba", "4c", 0, 0.1386, 0.25], ["Pd", "4c", 0, 0.433, 0.25]]}}, "values": {"formation_energy_eV_per_atom": -0.58, "energy_above_hull_meV_per_atom": 9, "cohesive_energy_eV_per_atom": 3.65, "band_gap_eV": 0.0, "states_at_fermi_level_per_eV_per_atom": 0.14, "unenhanced_sommerfeld_coefficient_mJ_per_K2_per_mol_of_atoms": 0.33, "density_g_per_cm3": 6.61, "volume_Å3_per_atom": 30.63, "magnetic_order": "none", "dimensions_of_bonding": 3, "is_polar": false, "nearest_neighbours_Å": {"Pd–Pd": 2.85, "Ba–Pd": 3.3}, "neighbours": {"Ba": "7 Pd (2 at 3.30, 4 at 3.32 and 1 at 3.47 Å) and 6 Ba (2 at 4.01 and 4 at 4.18 Å)", "Pd": "2 Pd at 2.85 Å (110° apart) and 7 Ba (2 at 3.30, 4 at 3.32 and 1 at 3.47 Å)"}, "lowest_mixture_of_other_formulas": [{"formula": "Ba5Pd4", "space_group": "Pnma", "share_of_atoms": 0.643, "formation_energy_eV_per_atom": -0.537, "structure_is_by_analogy": true}, {"formula": "Ba2Pd3", "space_group": "Cmce", "share_of_atoms": 0.357, "formation_energy_eV_per_atom": -0.626, "structure_is_from": "OQMD"}], "energy_above_that_mixture_meV_per_atom": -11}, "notes_on_the_results": {"notes": ["The crystal lies 9 meV per atom above another structure of this formula, one from the Materials Project in space group P6_3/mmc. That structure has a formation energy of −0.589 eV per atom and 31.1 Å³ per atom, and is listed with 4 atoms in its primitive cell. On its own mesh of k-points, that structure's gap is zero in r²SCAN.", "The relaxed crystal is itself among the listed phases, one from the Materials Project, and the Materials Project or the COD lists a sample in its space group.", "No lower state came from starting with parallel spins.", "It has no gap, as the valence and conduction bands overlap, by at least 0.31 eV."]}, "run_times": {"relaxation_and_ground_state": ["r²SCAN single point, 4 runs (4 atoms): from 5 s (270 k-points, light settings) to 17 s (270 k-points, spin-polarised, light settings) on 4 vCPUs, summing to 51 s.", "r²SCAN relaxation (4 atoms, 320 k-points, 5 steps): 33 s on 4 vCPUs (AMD EPYC).", "r²SCAN relaxation (4 atoms, 1,728 k-points, 7 steps): 67 s on 16 vCPUs (AMD EPYC).", "r²SCAN single point with band energies, 3 runs (4 atoms, 420 k-points): from 9 s (bands at 36 k-points) to 18 s (bands at 268 k-points) on 4 vCPUs (AMD EPYC), summing to 38 s.", "r²SCAN single point with band energies (4 atoms, 420 k-points, bands at 1,004 k-points): 16 s on 16 vCPUs (AMD EPYC).", "Together these used 30 vCPU-minutes."]}}